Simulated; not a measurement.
{"formula": "La2HCl3", "space_group": "C2/m", "property": "refractive index and optical absorption", "method": {"name": "r²SCAN+rVV10 by independent particles, moved to HSE06's gap, without excitons, local fields, phonons or spin–orbit coupling", "program": "dft", "known_error": "We have no test on magnets, and in our tests on 54 other crystals with direct gaps over 1.2 eV, it missed the refractive index measured below the gap by 3% on average."}, "notes": ["In a magnet one shift for all transitions is crude, and those within an ion's own shell, which colour many such crystals, are missing. r²SCAN+rVV10 misplaces the f levels of La, so the transitions from or to them are unreliable.", "The onsets share the error of HSE06's gap. We have no test on such magnets, and in our tests on 44 magnetic insulators of 3d metals HSE06 missed the measured gap by 0.7 eV on average.", "Coordinates of k are in the reciprocal axes of the conventional cell.", "The remaining notes are on the crystal's structure and ground state.", "r²SCAN+rVV10 can choose the wrong magnetic order, or give one to a crystal that really has none."], "caution": "Some of these results are doubtful; see the notes after them.", "structure": {"cell": {"a": 16.161, "b": 4.063, "c": 10.501, "beta": 117.3}, "sites": [["La", "4i", 0.1047, 0, 0.4602], ["La", "4i", 0.3617, 0, 0.202], ["H", "4i", 0.065, 0, 0.6556], ["Cl", "4i", 0.1581, 0, 0.0084], ["Cl", "4i", 0.2604, 0, 0.3732], ["Cl", "4i", 0.4499, 0, 0.7598]], "relaxed_in": "r²SCAN+rVV10", "starting_structure": "a calculated one from the Alexandria database"}, "values": {"refractive_index_at_long_wavelengths": 3.09, "electronic_permittivity": 9.53, "refractive_index_at_589_nm": 2.18, "refractive_index_at_589_nm_by_polarisation": {"along b": 2.22, "along a": 1.95, "perpendicular to the ab plane": 2.38}, "birefringence_at_long_wavelengths": 0.697, "birefringence_at_589_nm": 0.432, "abbe_number": null, "onset_of_direct_absorption_at_1_per_μm_eV": 0.7, "onset_above_band_gap_eV": 0.11, "onset_of_direct_absorption_at_10_per_μm_eV": 0.87, "direct_absorption_at_589_nm_per_μm": 38, "efficiency_of_an_ideal_solar_cell_0.5_μm_thick_by_direct_absorption_percent": 17.8}, "ground_state": {"method": "r²SCAN+rVV10", "program": "dft", "energy_above_hull_meV_per_atom": 45, "magnetic_order": "antiferromagnetic"}, "notes_on_the_results": {"notes": ["Every transition is moved up by 0.19 eV, which makes the least direct gap 0.59 eV, as in HSE06. That is also its band gap.", "The transition across r²SCAN+rVV10's least direct gap, at the zone-boundary point k = (0, 0, 0.5), is forbidden or nearly so: its Kane energy 2|p|²/m is under 0.01 eV. No transition at that point up to 3.0 eV higher has a mean Kane energy of 1 eV.", "Some polarisation reaches 1 per μm at 0.65 eV, and at 0.81 eV all of them do, a spread of 0.16 eV. The first polarisation lies along a and the last at 22° from c, 38° apart.", "Up to 8 eV, the mean ε₂, smoothed by 0.1 eV, has peaks of 9.3 at 1.0 eV, 7.6 at 1.9 eV and 2.6 at 3.5 eV.", "Light of 589 nm lies above the direct gap, so the index there is the real part of a complex one, which we haven't tested and which can change fast with the wavelength. The mean index doesn't rise from 656 nm to 486, where it is 2.40 and 1.06, so it has no Abbe number.", "Sunlight (AM1.5G) offers 62.6 mA/cm² above the band gap of 0.59 eV, of which a film 500 nm thick on a mirror, with no reflection at its front, absorbs 59.9. With only the radiative loss of a perfect absorber with that gap, a film's efficiency would be 17.8%.", "Where absorption is strong near so narrow a direct gap, a small error in that gap changes the index greatly, even at long wavelengths. So the index, the permittivity and any birefringence may be far off.", "The remaining notes are on the crystal's structure and ground state.", "In r²SCAN+rVV10, a gap as narrow as this crystal's is often half the real one, or less."]}, "run_times": {"this_property": ["HSE06 single point with band energies (12 atoms, 24 k-points, bands at 2 k-points, spin-polarised): 57 s on 16 vCPUs (Intel Xeon).", "r²SCAN+rVV10 single point with independent-particle optics (12 atoms, 144 k-points, 148 bands, k·p interpolation between the k-points, spin-polarised): 2.4 min on 16 vCPUs (Intel Xeon).", "r²SCAN+rVV10 single point with independent-particle optics (12 atoms, 144 k-points, 1 k-point for the optics, 64 empty bands, spin-polarised): 3.1 min on 16 vCPUs (Intel Xeon).", "Together these used 1.7 vCPU-hours."]}}